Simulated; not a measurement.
{"formula": "Y2FeCrO6", "space_group": "P2_1/c", "property": "refractive index and optical absorption", "method": {"name": "r²SCAN+U by independent particles, moved to HSE06's gap, without excitons, local fields, phonons or spin–orbit coupling", "program": "dft", "known_error": "We have no test on magnets, and in our tests on 54 other crystals with direct gaps over 1.2 eV, it missed the refractive index measured below the gap by 3% on average."}, "notes": ["In a magnet one shift for all transitions is crude, and those within an ion's own shell, which colour many such crystals, are missing.", "The onsets share the error of HSE06's gap. In our tests on 44 magnetic insulators of 3d metals, HSE06 missed the measured gap, mostly an edge of absorption, by 0.7 eV on average, and was usually too wide.", "Coordinates of k are in the reciprocal axes of the conventional cell.", "The remaining notes are on the crystal's structure and ground state.", "In our tests on oxides, the gap in r²SCAN with a U missed measured ones by 0.5 eV on average, and was about as often too wide as too narrow.", "r²SCAN+U can choose the wrong magnetic order, or give one to a crystal that really has none."], "structure": {"cell": {"a": 5.266, "b": 5.569, "c": 9.229, "beta": 124.71}, "sites": [["Y", "4e", 0.2683, 0.0682, 0.7498], ["Fe", "2a", 0, 0, 0], ["Cr", "2d", 0.5, 0, 0.5], ["O", "4e", 0.1419, 0.0392, 0.2523], ["O", "4e", 0.2513, 0.6948, 0.0563], ["O", "4e", 0.3671, 0.1991, 0.057]], "relaxed_in": "r²SCAN+U (U = 2.5 eV on Fe and 1 eV on Cr)", "starting_structure": "a calculated one from the Materials Project"}, "values": {"refractive_index_at_long_wavelengths": 2.15, "electronic_permittivity": 4.62, "refractive_index_at_589_nm": 2.22, "refractive_index_at_589_nm_by_polarisation": {"nearly perpendicular to the ab plane": 2.19, "at 3° from a": 2.23, "along b": 2.25}, "birefringence_at_long_wavelengths": 0.047, "birefringence_at_589_nm": 0.057, "abbe_number": 19, "onset_of_direct_absorption_at_1_per_μm_eV": 3.27, "onset_above_band_gap_eV": 0.18, "onset_of_direct_absorption_at_10_per_μm_eV": 3.5, "direct_absorption_at_589_nm_per_μm": 0, "efficiency_of_an_ideal_solar_cell_0.5_μm_thick_by_direct_absorption_percent": 2.4}, "ground_state": {"method": "r²SCAN+U", "program": "dft", "energy_above_hull_meV_per_atom": 6, "magnetic_order": "ferrimagnetic"}, "notes_on_the_results": {"notes": ["Every transition is moved up by 1.18 eV, which makes the least direct gap 3.15 eV, as in HSE06. The band gap in HSE06 is 3.10 eV, and without phonons nothing is absorbed between the two.", "The transition across r²SCAN+U's least direct gap, at the zone-boundary point k = (0.5, 0, 0), is weak: its Kane energy 2|p|²/m is 0.09 eV, as a mean over polarisations. No transition at that point up to 3.0 eV higher has a mean Kane energy of 1 eV.", "Some polarisation reaches 1 per μm at 3.21 eV, and at 3.33 eV all of them do, a spread of 0.11 eV. The first polarisation lies along a and the last at 12° from c, 65° apart.", "Up to 10 eV, the mean ε₂, smoothed, has peaks of 2.1 at 3.7 eV, 2.7 at 6.1 eV, 5.2 at 7.3 eV and 5.9 at 9.4 eV.", "Sunlight (AM1.5G) offers 1.4 mA/cm² above the band gap of 3.10 eV, of which a film 500 nm thick on a mirror, with no reflection at its front, absorbs 1.0 by direct transitions. With only the radiative loss of a perfect absorber with that gap, a film's efficiency would be 2.4%."]}, "run_times": {"this_property": ["HSE06 single point with band energies (20 atoms, 36 k-points, bands at 9 k-points, spin-polarised): 55 s on 16 vCPUs (AMD EPYC).", "r²SCAN+U single point with independent-particle optics, 2 runs (20 atoms, 200 k-points, spin-polarised): 58 s (1 k-point for the optics, 68 empty bands) and 21 min (93 empty bands) on 16 vCPUs (AMD EPYC).", "Together these used 6.1 vCPU-hours."]}}